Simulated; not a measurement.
{"formula": "C13H14ClN3O3", "space_group": "P-1", "property": "electric field gradients and quadrupole couplings", "method": {"name": "r²SCAN+rVV10", "program": "dft", "known_error": "In our tests on 74 crystals, 83 quadrupole couplings of various elements lay typically 10% from the measured ones, and within 25% four times in five, though small ones can be far off."}, "notes": ["The gradients are for atoms at rest. Vzz is the tensor's principal value of largest size. A coupling is the size of eQVzz/h, for the isotope's tabulated quadrupole moment Q (Stone, IAEA, INDC(NDS)-0833, 2021). A site's number counts its element's sites in the structure's order.", "Our tests had no ²H, and no ¹⁴N in a molecule. Where water or a CH₃, NH₃ or NH₄ group turns, a measured coupling is an average, and can be far smaller.", "The remaining notes are on the crystal's structure and ground state.", "In a crystal of molecules, the gap in r²SCAN+rVV10 was typically 35 to 45% narrower than by G₀W₀ in our tests."], "caution": "Some of these results are doubtful; see the notes after them.", "structure": {"cell": {"a": 7.581, "b": 9.075, "c": 9.463, "alpha": 90.71, "beta": 75.14, "gamma": 81.59}, "sites": [["C", "2i", 0.0377, 0.2689, 0.3581], ["C", "2i", 0.0528, 0.3473, 0.2305], ["C", "2i", 0.0978, 0.6847, 0.499], ["C", "2i", 0.1563, 0.1343, 0.3515], ["C", "2i", 0.1856, 0.2891, 0.1048], ["C", "2i", 0.1792, 0.805, 0.0307], ["C", "2i", 0.2068, 0.8865, 0.906], ["C", "2i", 0.2586, 0.6557, 0.0225], ["C", "2i", 0.3003, 0.1567, 0.1106], ["C", "2i", 0.3173, 0.8192, 0.7743], ["C", "2i", 0.3717, 0.5905, 0.8915], ["C", "2i", 0.408, 0.6717, 0.7646], ["C", "2i", 0.4558, 0.39, 0.368], ["H", "2i", 0.0359, 0.5483, 0.7728], ["H", "2i", 0.0984, 0.8575, 0.1352], ["H", "2i", 0.1437, 0.0685, 0.4475], ["H", "2i", 0.1239, 0.2656, 0.6791], ["H", "2i", 0.1459, 1.0025, 0.9098], ["H", "2i", 0.2005, 0.3445, 0.0026], ["H", "2i", 0.2135, 0.4889, 0.5819], ["H", "2i", 0.2357, 0.593, 0.1206], ["H", "2i", 0.3144, 0.2701, 0.7198], ["H", "2i", 0.4083, 0.1121, 0.0143], ["H", "2i", 0.3903, 0.7345, 0.2728], ["H", "2i", 0.4376, 0.4754, 0.8845], ["H", "2i", 0.4205, 0.897, 0.2387], ["H", "2i", 0.4393, 0.3245, 0.4651], ["O", "2i", 0.0989, 0.7573, 0.3893], ["O", "2i", 0.2042, 0.3313, 0.7014], ["O", "2i", 0.4868, 0.7942, 0.2353], ["N", "2i", 0.2217, 0.5588, 0.4959], ["N", "2i", 0.2855, 0.0793, 0.2314], ["N", "2i", 0.3509, 0.5151, 0.3679], ["Cl", "2i", 0.3451, 0.9248, 0.6208]], "relaxed_in": "r²SCAN+rVV10", "starting_structure": "a measured one from the Crystallography Open Database"}, "values": {"sites": {"C1": {"Vzz_1e21_V_per_m2": 2.11, "asymmetry": 0.67}, "C2": {"Vzz_1e21_V_per_m2": 4.04, "asymmetry": 0.14}, "C3": {"Vzz_1e21_V_per_m2": 3.17, "asymmetry": 0.6}, "C4": {"Vzz_1e21_V_per_m2": 3.41, "asymmetry": 0.56}, "C5": {"Vzz_1e21_V_per_m2": 3.14, "asymmetry": 0.02}, "C6": {"Vzz_1e21_V_per_m2": 3.3, "asymmetry": 0.09}, "C7": {"Vzz_1e21_V_per_m2": 2.43, "asymmetry": 0.32}, "C8": {"Vzz_1e21_V_per_m2": 3.11, "asymmetry": 0.02}, "C9": {"Vzz_1e21_V_per_m2": 3.47, "asymmetry": 0.6}, "C10": {"Vzz_1e21_V_per_m2": -3.47, "asymmetry": 0.7}, "C11": {"Vzz_1e21_V_per_m2": 3.15, "asymmetry": 0.26}, "C12": {"Vzz_1e21_V_per_m2": 1.99, "asymmetry": 0.36}, "C13": {"Vzz_1e21_V_per_m2": 2.71, "asymmetry": 0.42}, "H1": {"Vzz_1e21_V_per_m2": 2.64, "asymmetry": 0.07, "isotope": "2H", "quadrupole_coupling_size_MHz": 0.183, "highest_NQR_line_MHz": 0.14}, "H2": {"Vzz_1e21_V_per_m2": 2.87, "asymmetry": 0.05, "isotope": "2H", "quadrupole_coupling_size_MHz": 0.198, "highest_NQR_line_MHz": 0.151}, "H3": {"Vzz_1e21_V_per_m2": 2.78, "asymmetry": 0.05, "isotope": "2H", "quadrupole_coupling_size_MHz": 0.192, "highest_NQR_line_MHz": 0.147}, "H4": {"Vzz_1e21_V_per_m2": 4.04, "asymmetry": 0.1, "isotope": "2H", "quadrupole_coupling_size_MHz": 0.279, "highest_NQR_line_MHz": 0.216}, "H5": {"Vzz_1e21_V_per_m2": 2.89, "asymmetry": 0.07, "isotope": "2H", "quadrupole_coupling_size_MHz": 0.2, "highest_NQR_line_MHz": 0.153}, "H6": {"Vzz_1e21_V_per_m2": 2.84, "asymmetry": 0.05, "isotope": "2H", "quadrupole_coupling_size_MHz": 0.196, "highest_NQR_line_MHz": 0.15}, "H7": {"Vzz_1e21_V_per_m2": 2.62, "asymmetry": 0.24, "isotope": "2H", "quadrupole_coupling_size_MHz": 0.181, "highest_NQR_line_MHz": 0.147}, "H8": {"Vzz_1e21_V_per_m2": 2.83, "asymmetry": 0.05, "isotope": "2H", "quadrupole_coupling_size_MHz": 0.196, "highest_NQR_line_MHz": 0.149}, "H9": {"Vzz_1e21_V_per_m2": 3.04, "asymmetry": 0.14, "isotope": "2H", "quadrupole_coupling_size_MHz": 0.21, "highest_NQR_line_MHz": 0.165}, "H10": {"Vzz_1e21_V_per_m2": 2.79, "asymmetry": 0.06, "isotope": "2H", "quadrupole_coupling_size_MHz": 0.193, "highest_NQR_line_MHz": 0.148}, "H11": {"Vzz_1e21_V_per_m2": 3.96, "asymmetry": 0.09, "isotope": "2H", "quadrupole_coupling_size_MHz": 0.274, "highest_NQR_line_MHz": 0.212}, "H12": {"Vzz_1e21_V_per_m2": 2.81, "asymmetry": 0.05, "isotope": "2H", "quadrupole_coupling_size_MHz": 0.194, "highest_NQR_line_MHz": 0.148}, "H13": {"Vzz_1e21_V_per_m2": 3.11, "asymmetry": 0.14, "isotope": "2H", "quadrupole_coupling_size_MHz": 0.215, "highest_NQR_line_MHz": 0.169}, "H14": {"Vzz_1e21_V_per_m2": 2.62, "asymmetry": 0.08, "isotope": "2H", "quadrupole_coupling_size_MHz": 0.181, "highest_NQR_line_MHz": 0.14}, "O1": {"Vzz_1e21_V_per_m2": -14.9, "asymmetry": 0.3, "isotope": "17O", "quadrupole_coupling_size_MHz": 9.23, "highest_NQR_line_MHz": 2.72}, "O2": {"Vzz_1e21_V_per_m2": -13.6, "asymmetry": 0.85, "isotope": "17O", "quadrupole_coupling_size_MHz": 8.41, "highest_NQR_line_MHz": 2.28}, "O3": {"Vzz_1e21_V_per_m2": -13.8, "asymmetry": 0.77, "isotope": "17O", "quadrupole_coupling_size_MHz": 8.56, "highest_NQR_line_MHz": 2.35}, "N1": {"Vzz_1e21_V_per_m2": -7.66, "asymmetry": 0.8, "isotope": "14N", "quadrupole_coupling_size_MHz": 3.78, "highest_NQR_line_MHz": 3.59}, "N2": {"Vzz_1e21_V_per_m2": -9.03, "asymmetry": 0.3, "isotope": "14N", "quadrupole_coupling_size_MHz": 4.46, "highest_NQR_line_MHz": 3.68}, "N3": {"Vzz_1e21_V_per_m2": -10.8, "asymmetry": 0.35, "isotope": "14N", "quadrupole_coupling_size_MHz": 5.32, "highest_NQR_line_MHz": 4.45}, "Cl": {"Vzz_1e21_V_per_m2": 34.8, "asymmetry": 0.12, "Vzz_axis": "towards a neighbouring C", "isotope": "35Cl", "quadrupole_coupling_size_MHz": 68.8, "highest_NQR_line_MHz": 34.5}}}, "ground_state": {"method": "r²SCAN+rVV10", "program": "dft", "energy_above_hull_meV_per_atom": 251, "magnetic_order": "none"}, "notes_on_the_results": {"notes": ["By Löwdin's projections, Cl's p orbital along the axis of Vzz holds 1.28 electrons, and the two across it 1.93 each on average. These counts move charge from anions to cations, so they compare only between sites with like neighbours, and to about 0.03 electron. In our tests such counts followed large changes of a gradient, but not always those of about 10%.", "Where the asymmetry is near 1, Vzz's sign and axis say little.", "The remaining notes are on the crystal's structure and ground state.", "Its volume ends 8% smaller than in the measured structure from which it began. The calculation leaves out thermal and zero-point expansion."]}, "run_times": {"this_property": ["r²SCAN+rVV10 single point with electric field gradients (68 atoms, 75 k-points): 28 s on 16 vCPUs (Intel Xeon).", "r²SCAN+rVV10 single point (68 atoms, 75 k-points): 57 s on 16 vCPUs (Intel Xeon).", "Together these used 23 vCPU-minutes."]}}